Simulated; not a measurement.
{"formula": "Rh5Pt6In", "space_group": "Cmmm", "property": "electric field gradients and quadrupole couplings", "method": {"name": "r²SCAN", "program": "dft", "known_error": "These runs use the DFT code's usual PAW data, as the ground state did."}, "notes": ["The gradients are for atoms at rest. Vzz is the tensor's principal value of largest size. A coupling is the size of eQVzz/h, for the isotope's tabulated quadrupole moment Q (Stone, IAEA, INDC(NDS)-0833, 2021). A site's number counts its element's sites in the structure's order.", "Spin–orbit coupling is left out, which can move the gradients at and beside Pt and In. In our tests it moved some heavy elements' by next to nothing, and Bi's in Bi₂Se₃ by over half.", "The gradients are those of the magnetic state, whose order, uneven filling of the orbitals or slight distortion can give a site a gradient or an asymmetry that the structure's symmetry forbids. Where it makes a site's atoms differ, the largest is given. An NQR line leaves out the hyperfine field of that order, which would split it.", "The remaining notes are on the crystal's structure and ground state.", "The magnetic orders were compared without spin–orbit coupling, which is strong on Rh, and can change which is lowest.", "r²SCAN can give a metal moments that are too large, or that the real one lacks, and can choose the wrong order."], "caution": "Some of these results are doubtful; see the notes after them.", "structure": {"cell": {"a": 3.901, "b": 11.698, "c": 7.909}, "sites": [["Rh", "2a", 0, 0, 0], ["Rh", "4i", 0, 0.3334, 0], ["Rh", "4j", 0, 0.3301, 0.5], ["Pt", "4l", 0, 0.5, 0.2413], ["Pt", "8n", 0, 0.1684, 0.2472], ["In", "2d", 0, 0, 0.5]], "relaxed_in": "r²SCAN", "starting_structure": "a calculated one from the Alexandria database"}, "values": {"sites": {"Rh1": {"Vzz_1e21_V_per_m2": -3.38, "asymmetry": 0.3}, "Rh2": {"Vzz_1e21_V_per_m2": -1.52, "asymmetry": 0.48}, "Rh3": {"Vzz_1e21_V_per_m2": -0.72, "asymmetry": 0.58}, "Pt1": {"Vzz_1e21_V_per_m2": -4.5, "asymmetry": 0.2, "Vzz_axis": "along b"}, "Pt2": {"Vzz_1e21_V_per_m2": -1.7, "asymmetry": 0.61, "Vzz_axis": "along a"}, "In": {"Vzz_1e21_V_per_m2": 1.67, "asymmetry": 0.95, "isotope": "115In", "quadrupole_coupling_size_MHz": 31.2, "highest_NQR_line_MHz": 4.8}}}, "ground_state": {"method": "r²SCAN", "program": "dft", "energy_above_hull_meV_per_atom": 44, "magnetic_order": "ferromagnetic", "kind_of_order_is_decided_in_this_method": false}, "notes_on_the_results": {"notes": ["At Pt2, a coarser mesh of k-points changes the gradient by 5%.", "By Löwdin's projections in the DFT code, Pt1's d orbitals hold 8.93 electrons, and dxy + dx²−y² − (dxz + dyz)/2 − dz² is +0.04, with z along the axis of Vzz; Pt2's d orbitals hold 8.91 electrons, and dxy + dx²−y² − (dxz + dyz)/2 − dz² is +0.03, with z along the axis of Vzz. These counts move charge from anions to cations, so they compare only between sites with like neighbours, and to about 0.03 electron. A positive imbalance makes Vzz more positive, but uneven p orbitals, which aren't counted, often outweigh it.", "The gradient at Pt1 and Pt2 is what is left of large parts that cancel.", "At Rh1, Rh2, Rh3 and In, a coarser mesh of k-points may change the gradient by up to a quarter, or by 0.04 × 10²¹ V/m² where it is small.", "We haven't compared a gradient at Pt1 and Pt2 with measurement, so the known error doesn't cover it.", "Where the asymmetry is near 1, Vzz's sign and axis say little.", "The remaining notes are on the crystal's structure and ground state.", "The magnetic order is undecided, since the lowest states are too close to rank with confidence."]}, "run_times": {"this_property": ["r²SCAN single point with electric field gradients (12 atoms, 1,024 k-points, spin-polarised): 2.2 min on 16 vCPUs (Intel Xeon).", "r²SCAN single point with electric field gradients on a coarser k-mesh as a check (12 atoms, 540 k-points, spin-polarised): 1.8 min on 16 vCPUs (Intel Xeon).", "r²SCAN single point (12 atoms, 600 k-points, spin-polarised): 97 s on 16 vCPUs (Intel Xeon).", "Together these used 91 vCPU-minutes."]}}